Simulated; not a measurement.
{"formula": "BaGa2As2", "space_group": "P2/m", "property": "orbital make-up of the electronic states", "method": {"name": "r²SCAN+rVV10, with Löwdin's projections of the states", "program": "our DFT code", "known_error": "In our tests on 61 crystals, our DFT code and VASP agreed within 0.05 eV on a centre and 1 point on a share nine times in ten, but another choice of orbitals often changes a share by 10 to 60% of itself, and typically moves a centre by 0.1 eV, or by 0.3 for an early metal's d and 0.7 for a metal's p."}, "notes": ["Our DFT code projects the states on free atoms' orbitals, made orthogonal by Löwdin's method, and our own script averages over energy, so counts and shares are approximate.", "A shell's centre is the mean energy of the middle 80% of its filled states, over all its element's atoms, and its marks are the means around their 10% and 90% points. Its count includes its share of the bonds, so a formally empty shell has one too.", "Energies are from the valence-band top, and states are counted down to −17 eV. A shell may have gaps between its marks, so its centre is a mean and needn't be a level. Weight in a distant band can pull a mark far out, and the centre too.", "The shares of the highest filled and the lowest empty state are means over any states that are degenerate with them. Those within 0.3 eV can differ, since a flatter band nearby can outweigh that state.", "The rest of the states lies in shells that aren't named, such as most elements' outer s, or in no orbital, as between the atoms. Most metals' empty p shells aren't projected on, so their neighbours' counts and shares take in part of that weight.", "The empty d shell of Ba is projected on for the shares, and not for the counts.", "The d shell of Ba is wide enough to take in part of the neighbours' states, so its weight in the filled states can be too high.", "These states are calculated without spin–orbit coupling, which would split Ba 5p."], "caution": "The crystal's structure or ground state is in some doubt; see the notes after the results.", "values": {"filled_shells": {"Ba 5p": {"electrons_per_atom": 6.0, "centre_eV": -14.21, "lower_mark_eV": -14.6, "upper_mark_eV": -13.0}, "Ga 4s": {"electrons_per_atom": 1.1, "centre_eV": -7.05, "lower_mark_eV": -11.7, "upper_mark_eV": -3.4}, "Ga 4p": {"electrons_per_atom": 1.9, "centre_eV": null, "lower_mark_eV": null, "upper_mark_eV": -1.5}, "As 4s": {"electrons_per_atom": 1.6, "centre_eV": -11.11, "lower_mark_eV": -13.1, "upper_mark_eV": -7.1}, "As 4p": {"electrons_per_atom": 4.0, "centre_eV": -3.12, "lower_mark_eV": -6.6, "upper_mark_eV": -1.5}}, "shares_within_0.3_eV_of_the_valence_band_top_percent": {"As 4p": 56, "Ga 4p": 20, "Ba 5d": 8, "Ga 4s": 8, "As 4s": 1, "the rest": 6}, "shares_within_0.3_eV_of_the_conduction_band_bottom_percent": {"Ba 5d": 56, "As 4p": 14, "Ga 4p": 10, "Ga 4s": 9, "As 4s": 5, "the rest": 6}, "shares_of_the_highest_filled_state_percent": {"As 4p": 61, "Ga 4p": 21, "Ga 4s": 8, "Ba 5d": 2, "As 4s": 1, "the rest": 6}, "shares_of_the_lowest_empty_state_percent": {"Ba 5d": 54, "As 4p": 17, "Ga 4p": 11, "Ga 4s": 6, "As 4s": 5, "the rest": 6}}, "structure": {"cell": {"a": 9.833, "b": 4.101, "c": 12.779, "beta": 96.05}, "sites": [["Ba", "1a", 0, 0, 0], ["Ba", "1g", 0.5, 0, 0.5], ["Ba", "2n", 0.1942, 0.5, 0.2807], ["Ga", "2m", 0.1063, 0, 0.5654], ["Ga", "2m", 0.4032, 0, 0.0527], ["Ga", "2n", 0.2039, 0.5, 0.8267], ["Ga", "2n", 0.3943, 0.5, 0.7234], ["As", "2m", 0.0655, 0, 0.7595], ["As", "2m", 0.4545, 0, 0.2495], ["As", "2n", 0.2532, 0.5, 0.0228], ["As", "2n", 0.2555, 0.5, 0.5427]], "relaxed_in": "r²SCAN+rVV10", "starting_structure": "a guess, made by putting other elements into another crystal's structure, and relaxing or resizing it with learned potentials"}, "ground_state": {"method": "r²SCAN+rVV10", "program": "our DFT code", "energy_above_hull_meV_per_atom": 24, "magnetic_order": "none"}, "notes_on_the_results": {"notes": ["Part of Ga 4p lies far down, among the s bands, which pull its lower mark down to −11.6 eV, and can pull its centre too, which comes out at −4.50 eV, so neither is given as a value.", "The highest energy at which Ba 5p holds most of the states is −13.65 eV, and the next band begins 0.85 eV above that.", "The remaining notes are on the crystal's structure and ground state.", "The crystal lies 24 meV per atom above another structure of this formula, a measured one (COD 4316405) in space group P2_1/c.", "In r²SCAN+rVV10, a gap as narrow as this crystal's is often half the real one, or less."]}, "run_times": {"this_property": ["Our DFT code, r²SCAN+rVV10 single point with density of states, 2 runs (20 atoms, 63 k-points, 420-point k-mesh for the density of states): 78 to 82 s each on 16 vCPUs (AMD EPYC).", "Of these, the runs added for the analysis of the shells (methods run: r²SCAN+rVV10) used 21 vCPU-minutes.", "Of these, the runs added for the analysis of the band edges (methods run: r²SCAN+rVV10) used 22 vCPU-minutes.", "A calculation may also rest on runs that weren't added for it."]}}